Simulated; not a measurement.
{"step": "Ru(C2H5)Cp(CO)2* → Ru(C2H5)(CO)2* + (Cp)*", "covered_by": "O*, 16 in the cell, or 10.1 a nm²", "abbreviations": {"Cp": "cyclopentadienyl, C5H5"}, "face": "Ru(0001)", "about": "Part of a network of reactions for the thermal atomic layer deposition of Ru on itself. The slab was cut from the crystal at rev-vdW-DF2's lattice (a = 2.711, c = 4.276 Å), and is 6.4 Å thick, with its lowest 50% of atoms held. In rev-vdW-DF2's tests of this slab with Cl, CO and an adatom, a finer k-mesh than the energies' moved an energy of adsorption by up to 0.01 eV (0.5%), a wider cell (where the site was the same) by 0.01 eV (0.6%), and more held layers by 0.07 eV (3.3%), where the percentages are of those energies' mean size.", "method": "Plane-wave PAW DFT in our DFT code. rev-vdW-DF2 made the structures and vibrations, from starts that learned potentials proposed, and r²SCAN+rVV10, optB88-vdW and RPBE are single points on those structures. optB88-vdW is close kin to rev-vdW-DF2, so their agreement shows little. RPBE has no dispersion, so it binds large fragments too weakly, to the slab and to each other. A star marks what is adsorbed. Energies are electronic, with no zero-point energy unless they say so. PET-MAD ran with D3 dispersion. The slab is Ru100, with its lowest 50 atoms held, in a cell of 1.59 nm² by 27.5 Å, with a dipole correction. Its k-mesh is 2×2 shifted for structures and 3×3 shifted for energies, which are extrapolated from a Gaussian smearing of 0.2 eV. Each energy had a search for lower electronic states. rev-vdW-DF2's also tested for a magnet, and the other methods have spin only where it found one. In a bond or a structure the slab's atoms are marked (s) and the layer's (l), and z is from the slab's highest atom under the layer alone. Atoms count as bonded within 1.22 times the sum of their covalent radii plus 0.1 Å, and hollows of different stacking aren't told apart. Wavenumbers are with the slab held still, so by the reduced mass the stretch of a bond to one of its atoms is too low, by up to about half where that atom is much the lighter. The layer is held still too, so the stretch of a heavy atom's bond to one of its light atoms can be several times too low. The layer's copies are spectators, and whatever the equation names is added to them. Every structure has that same count, which stay whole on the slab but are arranged anew, and its energy is taken against the layer alone, as its own search arranged it, which needn't be the lowest way. What is added can squeeze the spectators into the rest of a small cell, which can cost more than on a wide face at this coverage. Only a metal atom that is added, bare or in a complex, may bond to spectators, and not if one of its ligands is their like. Any other bond to one counts as another species, and so as another step. Whether such a layer would form, or last at a process's temperature, isn't tested here. Each reactant and product is at its lowest found, in a cell of its own with the whole layer. But Ru(C2H5)Cp(CO)2* was sought by landing the free molecule, so a lower form may lie behind a barrier. A path may pass through such a form, and the values still count from the given one.", "the_layer_alone_in_rev-vdW-DF2": {"copies_by_their_bonds": {"O to 3 Ru": 16}}, "search": "The learned potential PET-MAD began 64 scans, tried tops in 224 further arrangements of the spectators, and refined the lowest. DFT tried 2 of its lowest paths, and a lower one may exist. Moves between sites, of the spectators too, are taken to be faster than the step.", "known_errors": ["Against 15 barriers of small molecules on Ru, Rh, Ir and NiAl, derived from measurements (three are those of functionals that match molecular beams, one of them RPBE), the mean absolute error was 0.41 eV (46% of the mean size) in rev-vdW-DF2, 0.50 (55%) in r²SCAN+rVV10, 0.35 (39%) in optB88-vdW and 0.16 (18%) in RPBE. On average rev-vdW-DF2 put the 7 from the gas 0.56 eV (77%) too low, the 5 splittings on the surface 0.29 eV (31%) too low and the 3 recombinations 0.28 eV (22%) too high. In rev-vdW-DF2, 29 differences between them of over 0.2 eV (0.87 on average) were 58% off, and 86% had the right sign. So rev-vdW-DF2 missed our pass mark (0.2 eV and 25%, with differences under 50% off and 85% right in sign). RPBE met it. Trends between faces are barely tested. No measured case had a halogen, a precursor or a large ligand, or was on Mo or a silicide.", "In all 26 whole reactions that were checked against tabulated enthalpies (of metal halides, carbonyls and RuO₄), all four methods put the way from the gaseous precursor to the film too far uphill, by a mean 1.6 to 1.9 eV a molecule (47% to 57% of the mean size). Their spread doesn't show this error, and how it's shared among the steps is unknown.", "That check is of clean faces. Among spectators only two values were checked, water's binding among O on Ru and CO's barrier to burning among O on Rh (with 0.44 of a layer, against the measured 0.5), and the mean absolute error was 0.18 eV (20% of the mean size) in rev-vdW-DF2, 0.33 (37%) in r²SCAN+rVV10, 0.18 (21%) in optB88-vdW and 0.27 (30%) in RPBE. These are too few for a pass.", "A lower arrangement may exist. A fragment that is no step's reactant has seldom had such a start.", "Of 161 random states and tops on covered faces, a search twice as long from another seed found one lower by over 0.1 eV for 29 (18%), by 1.12 eV at most, and only a higher one for 25. It found one for 1 of the 2 that had none.", "In 14 random cases with no spin in the narrower cells, VASP's r²SCAN+rVV10 gave the saddles' heights over their two ends within 0.008 eV of this program's on average (1.0% of their mean size), and 0.04 eV at worst."], "outcome": "The top is a saddle that was converged on DFT's forces, with a negative curvature along its mode. DFT relaxations from its two sides gave the structures before and after it. Those could stop at 0.05 eV/Å, so either may be a shelf and no true minimum. It's the highest point of a path of several stages, not all of which DFT followed. The reactants are still whole on both sides of this saddle, so it only changes how they're bound. ", "top_above_the_reactants_eV": {"covered": {"r²SCAN+rVV10": 2.02, "optB88-vdW": 1.5, "RPBE": 0.57}, "clean": {"r²SCAN+rVV10": 0.6, "optB88-vdW": 0.54, "RPBE": 0.68}}, "top_above_the_free_molecule_eV": {"covered": {"r²SCAN+rVV10": 0.23, "optB88-vdW": 0.27, "RPBE": 2.14, "signs": "agree"}, "clean": {"rev-vdW-DF2": -2.25, "r²SCAN+rVV10": -2.71, "optB88-vdW": -2.11, "RPBE": 0.33}}, "rates": {"about": "By transition-state theory, at kT/h over the highest in free energy of the top and the two sides, with no tunnelling, diffusion or count of equivalent paths. Where two fragments meet, a constant is per site, and is to be multiplied by both coverages. The adsorbate's atoms vibrate harmonically on a rigid slab, with imaginary modes and those under 50 cm⁻¹ raised to that, which understates the entropy of what is loosely bound. They leave out the layer's own vibrations and the entropy of its arrangements. The products apart have no energy here, so no rise to them is counted.", "°C": [200, 300, 400], "forward": {"rev-vdW-DF2_zero_point_change_to_the_top_eV": -0.06, "rev-vdW-DF2_prefactor_over_the_top_at_300_°C_per_s": "8.2e+14", "log10_rate_constant_per_s": {"rev-vdW-DF2": [-3.2, 0.0, 2.3], "r²SCAN+rVV10": [-6.1, -2.3, 0.3], "optB88-vdW": [-0.5, 2.3, 4.2], "RPBE": [9.4, 10.5, 11.2], "range": [15.5, 12.8, 10.9], "range_without_RPBE": [5.6, 4.6, 3.9]}}, "from_the_gas": {"about": "Of an ideal gas that is trapped at every collision, and then either leaves or takes this step, on 15 sites a nm². It assumes a free way to where the path begins, which may be a ready hole in the layer, so the real chance may be orders of magnitude lower.", "collisions_per_site_and_s_at_10_Pa": [5100.0, 4600.0, 4300.0], "log10_chance_per_collision_if_the_way_in_is_free": {"rev-vdW-DF2": [-10.8, -9.7, -9.0], "r²SCAN+rVV10": [-7.8, -7.3, -6.8], "optB88-vdW": [-8.2, -7.5, -7.1], "RPBE": [-28.1, -24.0, -21.1], "range": [20.3, 16.7, 14.3], "range_without_RPBE": [3.0, 2.4, 2.2]}}}, "in_rev-vdW-DF2": {"apart": {"Ru(C2H5)Cp(CO)2*": "Ru to 3 Ru; C to 3 Ru; O to 1 Ru; C to 1 Ru"}, "along_the_path": {"before": {"eV_against_the_top_on_the_structures_mesh": -1.17, "parting_Ru1–C11_Å": 2.28, "bonded": "C to 1 Ru"}, "top": {"eV_against_the_top_on_the_structures_mesh": 0.0, "parting_Ru1–C11_Å": 2.2, "bonded": "C to 1 Ru"}, "after": {"eV_against_the_top_on_the_structures_mesh": -0.55, "parting_Ru1–C11_Å": 2.36, "bonded": "C to 1 Ru; Ru to a spectator's O"}}, "at_the_top": {"bonds_to_the_slab_Å": {"C9–Ru(s)": [2.29]}, "own_bonds_Å": {"Ru1–C2": 2.1, "C2–C5": 1.52, "Ru1–C9": 2.53, "Ru1–C11": 2.2, "C9–C11": 1.48, "C11–C13": 1.4, "C13–C15": 1.44, "C9–C17": 1.47, "C15–C17": 1.37, "Ru1–C19": 1.86, "C19–O20": 1.15, "Ru1–C21": 1.82, "C21–O22": 1.16}, "bader_charge_e": 0.39, "bader_charges_e": {"Ru1": 0.81, "C2": -0.09, "C5": 0.01, "C9": -0.25, "C11": -0.19, "C13": -0.05, "C15": -0.01, "C17": -0.04, "C19": 0.97, "O20": -1.08, "C21": 0.95, "O22": -1.09}, "work_function_eV": {"the_layer_alone": 6.42, "with_it": 5.3}, "wavenumbers_cm-1": "45i 19 26 40 56 60 82 97 100 109 119 135 158 164 209 221 257 344 425 478 497 513 526 544 564 613 618 636 713 744 778 804 814 883 905 912 926 964 972 1007 1034 1073 1103 1161 1200 1205 1273 1354 1369 1375 1416 1424 1441 1485 1968 2024 2761 2912 2953 2982 3009 3031 3073 3123 3136 3152", "to_the_nearest_spectators_Å": ["H12–O(l) 2.23", "H18–O(l) 2.32", "C19–O(l) 3.10"]}}, "notes": ["On the clean face, the reactants are still whole on both sides of the saddle, so it only changes how they're bound.", "In RPBE the reactant lies above the free molecule at this structure, so barriers and rates from that state mean little there."], "run_times": ["a search for a fragment's layers with the learned potential PET-MAD (137 atoms): 3,325 s on 16 vCPUs (AMD EPYC).", "anneals by molecular dynamics, and relaxations with a learned potential, and not DFT (116 atoms): 103 s on one shared H100.", "relaxations with a learned potential, and not DFT (116 atoms): 1 s on one shared H100.", "rev-vdW-DF2 relaxation of a slab in our DFT code, 4 runs (116 atoms): 72 to 121 s each on 16 vCPUs (AMD EPYC).", "rev-vdW-DF2 single point on a slab in our DFT code, with a search for lower electronic states, 3 runs (116 atoms): 77 to 1,006 s each on 16 vCPUs (AMD EPYC).", "a search for a fragment's poses with the learned potential PET-MAD (122 atoms): 853 s on 16 vCPUs (AMD EPYC).", "a search for a step's saddles with the learned potential PET-MAD, 3 runs (122 to 138 atoms): 2,465 to 11,986 s each on 16 vCPUs (AMD EPYC, Intel Xeon).", "a search for a fragment's poses among spectators with the learned potential PET-MAD (138 atoms): 1,635 s on 16 vCPUs (Intel Xeon).", "rev-vdW-DF2 search for a saddle and its ends in our DFT code, with the learned potential PET-MAD choosing the steps (138 atoms): 26,795 s on 16 vCPUs (Intel Xeon).", "r²SCAN+rVV10 single point on a slab in our DFT code, with a search for lower electronic states, 2 runs (116 to 138 atoms): 572 to 880 s each on 16 vCPUs (AMD EPYC, Intel Xeon).", "optB88-vdW single point on a slab in our DFT code, with a search for lower electronic states, 2 runs (116 to 138 atoms): 109 to 223 s each on 16 vCPUs (AMD EPYC).", "RPBE single point on a slab in our DFT code, with a search for lower electronic states, 2 runs (116 to 138 atoms): 77 to 121 s each on 16 vCPUs (AMD EPYC).", "a run of our DFT code that needed more memory (138 atoms): 1,402 s on 16 vCPUs (Intel Xeon).", "rev-vdW-DF2 single point on a slab in our DFT code, with a search for lower electronic states (138 atoms): 522 s on 32 vCPUs (AMD EPYC).", "rev-vdW-DF2 force constants of an adsorbate by finite differences in our DFT code, 4 runs (138 atoms): 1,371 to 2,814 s each on 16 vCPUs (AMD EPYC, Intel Xeon)."]}